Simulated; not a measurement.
{"formula": "C10H8CoN8O2", "space_group": "P-1", "property": "magnetic ground state among collinear orders", "method": {"name": "r²SCAN+rVV10", "program": "dft", "known_error": "On insulators without a U in our tests, it told rightly whether a magnet has a net moment or is an antiferromagnet in 124 of 135, missed measured ordered moments by 0.4 μB on average, and gave an order to 9 of 22 that really have none. Its competing phases and elements may have used one too. Put on one zero, their energies agreed within 0.13 meV per atom in nine of ten, but about one magnetic run in fifty ended in another state."}, "notes": ["The moments are spins alone, and a site's is that within a sphere whose radius is about 0.4 of its atom's shortest bond.", "A label such as Co1 counts that element's sites, in the structure's order.", "Without a U, the gap in r²SCAN+rVV10 of a compound with moments on an open d shell can be several times too narrow."], "caution": "Some of these results are doubtful; see the notes after them.", "values": {"magnetic_order": "antiferromagnetic", "kind_of_order_is_decided_in_this_method": true, "net_moment_μB_per_formula_unit": 0.0, "site_moments_μB": {"Co1": [2.49, -2.49], "Co2": [2.55, -2.55]}, "list_of_orders": [{"order": "the ground state's order (spins opposed in none of the Co1–Co2 pairs at 5.68 Å, all of the Co1–Co1 pairs at 7.19 Å and none of the Co1–Co2 pairs at 7.89 Å)", "energy_meV_per_magnetic_atom": -10.6}, {"order": "spins opposed in none of the Co1–Co2 pairs at 5.68 Å, none of the Co1–Co1 pairs at 7.19 Å and all of the Co1–Co2 pairs at 7.89 Å", "energy_meV_per_magnetic_atom": -10.3}, {"order": "spins opposed in all of the Co1–Co2 pairs at 5.68 Å, all of the Co1–Co1 pairs at 7.19 Å and none of the Co1–Co2 pairs at 7.89 Å", "energy_meV_per_magnetic_atom": -7.8}, {"order": "parallel spins", "energy_meV_per_magnetic_atom": 0}]}, "structure": {"cell": {"a": 7.191, "b": 8.929, "c": 10.458, "alpha": 71.32, "beta": 72.94, "gamma": 69.03}, "sites": [["Co", "1a", 0, 0, 0], ["Co", "1g", 0, 0.5, 0.5], ["C", "2i", 0.0165, 0.3342, 0.8168], ["C", "2i", 0.0623, 0.9484, 0.7109], ["C", "2i", 0.1022, 0.7836, 0.5703], ["C", "2i", 0.1094, 0.3, 0.0162], ["C", "2i", 0.3898, 0.1629, 0.3595], ["C", "2i", 0.4058, 0.67, 0.8654], ["C", "2i", 0.482, 0.9295, 0.2476], ["C", "2i", 0.486, 0.0929, 0.2491], ["C", "2i", 0.4977, 0.4002, 0.2452], ["C", "2i", 0.4964, 0.4385, 0.7492], ["O", "2i", 0.3101, 0.371, 0.4676], ["O", "2i", 0.3132, 0.8861, 0.9691], ["N", "2i", 0.0003, 1.0079, 0.8054], ["N", "2i", 0.0122, 0.6006, 0.2942], ["N", "2i", 0.045, 0.2452, 0.9394], ["N", "2i", 0.076, 0.688, 0.5285], ["N", "2i", 0.1464, 0.8947, 0.6008], ["N", "2i", 0.166, 0.3392, 0.0908], ["N", "2i", 0.3961, 0.3123, 0.3587], ["N", "2i", 0.4089, 0.8213, 0.8635], ["H", "2i", 0.3056, 0.1009, 0.4525], ["H", "2i", 0.3204, 0.6084, 0.958], ["H", "2i", 0.3492, 0.6404, 0.2774], ["H", "2i", 0.368, 0.1596, 0.7476], ["H", "2i", 0.3735, 0.8862, 0.3366], ["H", "2i", 0.4202, 0.379, 0.8486], ["H", "2i", 0.417, 0.4555, 0.6684], ["H", "2i", 0.441, 0.9362, 0.1528]], "relaxed_in": "r²SCAN+rVV10", "starting_structure": "a measured one from the Crystallography Open Database"}, "ground_state": {"method": "r²SCAN+rVV10", "program": "dft", "energy_above_hull_meV_per_atom": 370}, "notes_on_the_results": {"notes": ["By their coarse meshes of k-points, the list's energies can be several meV off.", "Its volume ends 6% smaller than in the measured structure from which it began.", "Spins are parallel out to 5.68 Å, and opposed in all of the Co1–Co1 pairs at 7.19 Å and in all of the Co2–Co2 pairs at 7.19 Å. The spins form alternating (100) layers, 6.6 Å apart.", "This is the lowest state found from 11 collinear starts. The list's distances and energies, per Co, are from rougher runs with fewer k-points, on the structure relaxed from parallel spins. With the full k-points, and relaxed only where that promised a gain, this state lies 10.6 meV per Co below parallel spins. Relaxing this order promised next to no gain, so its structure is the one to which the parallel start relaxed. The list leaves out further states, from −7.5 up."]}}